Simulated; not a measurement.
{"formula": "Sr2ScNbO6", "space_group": "P2_1/c", "property": "Seebeck coefficient against doping and temperature", "of": {"carriers": "holes"}, "method": {"name": "Boltzmann equation at a constant relaxation time, on HSE06's bands with spin–orbit coupling, as our own script fitted them to its levels and r²SCAN's", "program": "The DFT code and BoltzTraP2 26.3.1", "known_error": "In our only tests with gaps over 1 eV in r²SCAN, on three oxides and TiCoSb, whose gaps reach 2.2 eV, it fell short of all 14 measured coefficients, typically by a third. Our checks add no k-points between the lines that a note describes, so a value can occasionally be off by several times what they show, above all where many bands cross near an edge, as in a supercell."}, "notes": ["Each mass is that of one parabolic band with as many holes and the same conductivity or Seebeck coefficient.", "The values without an axis are for grains of all orientations side by side. In so low a symmetry the axes are the conductivity's principal ones, which are found anew at each doping and temperature.", "While one sign of carrier conducts, the coefficient depends on how the relaxation time changes with energy, and not on its length. The second set of values has scattering in proportion to the density of states, which in doped crystals missed measurements by more, nearly always falling short, and sometimes had the wrong sign.", "Doping only moves the Fermi level in the static crystal's bands, which is crude at 10²¹ per cm³. Phonon drag and polarons are left out, and whether the crystal can be so doped or so heated isn't calculated.", "The remaining notes are on the crystal's structure and ground state.", "In a wide-gap oxide of Ti, V, Nb, Ta, Mo or W, the gap in r²SCAN is typically 0 to 15% below the measured edge of absorption, by our tests."], "caution": "Some of these results are doubtful; see the notes after them.", "values": {"net_doping_per_cm3": [1e+18, 1e+19, 1e+20, 1e+21], "seebeck_coefficient_microvolt_per_K": {"300 K": [782, 584, 387, 195], "600 K": [851, 653, 455, 257], "900 K": [884, 686, 487, 289]}, "seebeck_coefficient_with_scattering_by_density_of_states_microvolt_per_K": {"300 K": [733, 534, 338, 162], "600 K": [824, 626, 428, 235], "900 K": [865, 667, 468, 272]}, "seebeck_coefficient_by_axis_microvolt_per_K": {"best conducting": {"300 K": [779, 581, 383, 192], "600 K": [846, 647, 449, 252], "900 K": [878, 679, 481, 282]}, "second": {"300 K": [774, 575, 378, 190], "600 K": [850, 651, 453, 264], "900 K": [890, 692, 493, 295]}, "third": {"300 K": [796, 598, 400, 205], "600 K": [859, 660, 462, 257], "900 K": [884, 686, 488, 290]}}, "conductivity_over_relaxation_time_1e18_per_ohm_m_s": {"300 K": [0.0084, 0.084, 0.84, 8.3], "600 K": [0.0079, 0.079, 0.78, 7.8], "900 K": [0.0072, 0.072, 0.72, 7.1]}, "conductivity_over_relaxation_time_by_axis_1e18_per_ohm_m_s": {"best conducting": {"300 K": [0.0092, 0.092, 0.91, 9.0], "600 K": [0.0083, 0.083, 0.83, 8.1], "900 K": [0.0074, 0.074, 0.74, 7.2]}, "second": {"300 K": [0.0085, 0.085, 0.85, 8.1], "600 K": [0.0077, 0.077, 0.77, 7.6], "900 K": [0.0072, 0.072, 0.72, 7.1]}, "third": {"300 K": [0.0074, 0.075, 0.75, 7.8], "600 K": [0.0076, 0.076, 0.76, 7.5], "900 K": [0.007, 0.07, 0.7, 6.9]}}, "fermi_level_below_the_valence_band_top_eV": {"300 K": [-0.17, -0.11, -0.05, 0.02], "600 K": [-0.39, -0.27, -0.15, -0.02], "900 K": [-0.63, -0.45, -0.27, -0.09]}, "conductivity_mass_in_electron_masses": {"300 K": [3.4, 3.4, 3.4, 3.4], "600 K": [3.6, 3.6, 3.6, 3.6], "900 K": [3.9, 3.9, 3.9, 4.0]}, "seebeck_mass_in_electron_masses": {"300 K": [9.4, 9.4, 9.4, 9.2], "600 K": [8.0, 8.0, 8.0, 7.8], "900 K": [6.9, 6.9, 6.8, 6.7]}, "highest_power_factor_over_relaxation_time_1e10_W_per_m_K2_s": {"300 K": 32, "600 K": 51, "900 K": 59}, "doping_at_that_power_factor_per_cm3": {"300 K": 1e+21, "600 K": 1e+21, "900 K": 1e+21}, "seebeck_coefficient_at_that_power_factor_microvolt_per_K": {"300 K": 195, "600 K": 257, "900 K": 289}, "gap_of_these_bands_eV": 4.57}, "structure": {"cell": {"a": 5.702, "b": 5.706, "c": 9.861, "beta": 125.27}, "sites": [["Sr", "4e", 0.2541, 0.0212, 0.7499], ["Sc", "2a", 0, 0, 0], ["Nb", "2d", 0.5, 0, 0.5], ["O", "4e", 0.1962, 0.0102, 0.2567], ["O", "4e", 0.2613, 0.7166, 0.0313], ["O", "4e", 0.3163, 0.229, 0.032]], "relaxed_in": "r²SCAN", "starting_structure": "a calculated one from the Materials Project"}, "ground_state": {"method": "r²SCAN", "program": "dft", "energy_above_hull_meV_per_atom": 0, "magnetic_order": "none"}, "notes_on_the_results": {"notes": ["The bands are r²SCAN's, corrected by a fit to HSE06's own levels at 38 k-points. Near the edges the fit misses a point that is left out of it by about 3 meV, on average.", "The bands have a gap of 4.57 eV, against a gap of 3.53 eV in r²SCAN with spin–orbit coupling.", "Within 0.3 eV of their top, the valence bands have maxima at the zone-boundary point k = (0.5, 0.5, −0.5) (one valley, shared by 2 bands), at Γ (one valley, 0.03 eV lower), at the zone-boundary point k = (0, 0, 0.5) (one valley, 0.03 eV lower), at a point near k = (0.1, 0, −0.22) (one valley, 0.11 eV lower) and further off at other points. Here k is in the reciprocal axes of the conventional cell. Valleys with a barrier of under 15 meV between them count as one. Where two bands cross, the interpolation can make the crossing look like a valley.", "The sums count the calculated bands' states within 1.2 eV of the band edges, with BoltzTraP2's limit on the Fermi function's argument (fd._FD_XMAX) set to 60. For the second set, our script finds the mean squared velocity at each energy in bins of 0.005 meV, on up to eight randomly shifted k-meshes.", "BoltzTraP2 interpolated the bands from 1,127 k-points that symmetry leaves distinct, and misses further points near the edges by about 1 meV. The crystal's lattice planes lie up to 8.1 Å apart, so each k-point near a band edge was put on a line of 12 across the zone, at right angles to those planes. As a check, the sums were repeated with lines of half as many, and with a Fourier series that is smoother from one line to the next, each time with other random shifts. That changes the given tables of Seebeck coefficients and conductivities by 3% or less, with a coefficient's size taken as at least 86 μV/K and at most 500.", "The highest power factor is sought among the dopings of 10¹⁷ to 10²¹ per cm³ that give the coefficient the carriers' own sign, and leave the Fermi level within 0.5 eV of the gap. At 300, 600 and 900 K it is still rising at one of those limits."]}, "run_times": {"this_property": ["r²SCAN+SOC single point with band energies, 8 runs (20 atoms, 36 k-points): from 12 s (bands at 8 k-points) to 60 s (bands at 57 k-points) on 16 vCPUs, summing to 4.7 min.", "Gaussian-process model of a hybrid's correction to the bands, 3 runs: 3 to 4 s each on 4 vCPUs, summing to 10 s.", "HSE06+SOC single point with band energies, 3 runs (20 atoms, 18 k-points, light settings): from 89 s to 3.2 min (both of those: bands at 9 k-points) on 16 vCPUs, summing to 6.3 min.", "r²SCAN+SOC single point with band energies, 8 runs (20 atoms, 36 k-points): from 41 s to 2.7 min (both of those: bands at 94 k-points) on 16 vCPUs (Intel Xeon), summing to 11 min.", "BoltzTraP2, band interpolation and Boltzmann transport, 3 runs (20 atoms, 21 bands): from 44 s to 49 s (both of those: 1,127 irreducible k-points) on 4 vCPUs (AMD EPYC), summing to 2.3 min.", "BoltzTraP2, band interpolation and search for valleys (20 atoms, 21 bands, 385 irreducible k-points): 6 s on 4 vCPUs (AMD EPYC).", "Together these used 6.1 vCPU-hours."]}}